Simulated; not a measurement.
{"formula": "CaMgSnO4", "space_group": "Imma", "property": "phonon spectrum", "method": {"name": "harmonic phonons by finite displacements in r²SCAN", "program": "The DFT code for the forces and phonopy 4.13 for the dynamical matrices, with our own scripts for the force constants, their interpolation and the sums", "known_error": "In our tests of r²SCAN on insulators without moments, the highest optical frequency at Γ, without any longitudinal shift, was typically 1.3% from the measured one (91 crystals) and the entropy at 298 K 1.2% (62), with nine in ten within about 6 and 4%, but one soft polar mode was 30% too low. Those tests had phonopy's usual interpolation, and not this one, which hasn't been tested against measurement. It's least sure for the softest sound waves, which it can make too stiff or too soft, and so for the displacements, above all in layers, chains or molecules."}, "notes": ["The force constants are from frozen waves at 5 distinct wavevectors, on a superlattice that is at least 12 Å across.", "The LO–TO splitting is from Born charges and ε∞ found by perturbation theory with r²SCAN.", "The optical frequencies at Γ are without the shift of the longitudinal modes.", "The sums over the modes are given whether or not the crystal survives to each temperature, and leave out anharmonicity and thermal expansion.", "An instability between the calculated wavevectors could be missed, as could a weak one to a uniform strain.", "The Debye temperature is that of a Debye spectrum with the same mean frequency, and can lie far from the usual one, which rests on the sound waves.", "Wavevectors q are in the reciprocal axes of the conventional cell.", "The values leave out spin–orbit coupling.", "The remaining notes are on the crystal's structure and ground state.", "The gap in r²SCAN is typically 20 to 30% too narrow, by our tests."], "values": {"has_imaginary_modes": false, "highest_frequency_cm-1": 701, "optical_frequencies_at_gamma_cm-1": [130, 134, 168, 176, 183, 191, 194, 194, 202, 249, 252, 267, 278, 300, 327, 329, 342, 344, 349, 355, 363, 367, 385, 390, 420, 433, 438, 453, 482, 487, 497, 511, 521, 524, 559, 567, 601, 634, 658], "highest_longitudinal_frequency_at_gamma_cm-1": 701, "frequencies_at_zone_boundary_cm-1": {"q = (1/2, 0, 1/2)": [60, 64, 125, 142, 149, 149, 163, 184, 201, 216, 218, 252, 256, 270, 291, 293, 298, 308, 331, 332, 332, 342, 349, 355, 382, 382, 391, 418, 433, 447, 468, 487, 500, 509, 525, 526, 560, 569, 596, 597, 663, 676], "q = (0, 0, 1)": [76, 89, 105, 142, 159, 159, 168, 188, 211, 219, 229, 237, 258, 265, 272, 274, 275, 313, 317, 317, 336, 344, 369, 380, 387, 393, 396, 412, 439, 457, 469, 493, 498, 509, 517, 536, 571, 588, 594, 613, 624, 686], "q = (0, 1/2, 1/2)": [77, 83, 106, 109, 155, 172, 182, 190, 191, 212, 225, 240, 256, 264, 270, 282, 287, 291, 303, 325, 326, 345, 366, 378, 392, 407, 411, 420, 442, 457, 457, 479, 513, 514, 515, 518, 538, 572, 625, 633, 645, 655], "q = (1/2, 1/2, 0)": [84, 84, 118, 118, 178, 178, 183, 183, 216, 216, 225, 225, 260, 260, 279, 279, 306, 306, 314, 314, 337, 337, 355, 355, 385, 385, 417, 417, 436, 436, 486, 486, 515, 515, 536, 536, 560, 560, 608, 608, 651, 651]}, "dispersion_cm-1": {"(ζ, 0, 0)": {"ζ = 0": [0, 0, 0, 130, 134, 168, 178, 183, 191, 193, 194, 215, 249, 252, 267, 278, 300, 327, 342, 344, 349, 355, 363, 367, 373, 385, 420, 423, 433, 438, 453, 481, 487, 497, 511, 524, 559, 567, 601, 634, 656, 658], "ζ = 1/2*": [50, 90, 113, 138, 154, 166, 168, 179, 197, 207, 218, 234, 258, 267, 292, 305, 309, 311, 312, 326, 344, 345, 358, 372, 374, 374, 383, 423, 436, 438, 460, 493, 502, 510, 518, 533, 561, 569, 596, 629, 634, 673], "ζ = 1": [76, 89, 105, 142, 159, 159, 168, 188, 211, 219, 229, 237, 258, 265, 272, 274, 275, 313, 317, 317, 336, 344, 369, 380, 387, 393, 396, 412, 439, 457, 469, 493, 498, 509, 517, 536, 571, 588, 594, 613, 624, 686]}, "(0, ζ, 0)": {"ζ = 0": [0, 0, 0, 130, 135, 168, 176, 183, 191, 193, 194, 202, 249, 252, 267, 278, 300, 327, 329, 342, 344, 349, 355, 366, 367, 390, 420, 431, 438, 453, 481, 487, 497, 511, 521, 524, 550, 559, 601, 634, 646, 658], "ζ = 1/2*": [63, 103, 114, 120, 151, 166, 175, 199, 200, 206, 217, 229, 244, 249, 272, 284, 302, 302, 314, 329, 340, 345, 363, 366, 371, 400, 424, 431, 434, 439, 469, 488, 502, 513, 514, 530, 562, 576, 618, 619, 647, 650], "ζ = 1": [76, 89, 105, 142, 159, 159, 168, 188, 211, 219, 229, 237, 258, 265, 272, 274, 275, 313, 317, 317, 336, 344, 369, 380, 387, 393, 396, 412, 439, 457, 469, 493, 498, 509, 517, 536, 571, 588, 594, 613, 624, 686]}, "(0, 0, ζ)": {"ζ = 0": [0, 0, 0, 130, 134, 168, 176, 186, 191, 193, 194, 202, 249, 254, 267, 278, 300, 327, 329, 344, 349, 352, 363, 367, 385, 390, 411, 433, 438, 447, 453, 482, 487, 497, 511, 521, 524, 567, 601, 613, 658, 701], "ζ = 1/2*": [62, 63, 104, 132, 136, 146, 168, 186, 194, 205, 209, 241, 242, 261, 273, 275, 305, 313, 330, 337, 340, 348, 368, 373, 378, 386, 397, 422, 448, 449, 478, 480, 483, 511, 519, 519, 544, 567, 600, 613, 653, 691], "ζ = 1": [76, 89, 105, 142, 159, 159, 168, 188, 211, 219, 229, 237, 258, 265, 272, 274, 275, 313, 317, 317, 336, 344, 369, 380, 387, 393, 396, 412, 439, 457, 469, 493, 498, 509, 517, 536, 571, 588, 594, 613, 624, 686]}}, "density_of_states": {"bin_width_cm-1": 40, "percent_of_modes": [0, 2, 5, 5, 9, 7, 8, 9, 10, 8, 6, 6, 8, 5, 4, 4, 4, 0]}, "mean_frequency_cm-1": 353, "mean_frequency_by_element_cm-1": {"Ca": 251, "Mg": 301, "Sn": 207, "O": 428}, "debye_temperature_of_the_mean_frequency_K": 677, "widest_gap_cm-1": 0, "zero_point_energy_meV_per_atom": 65.7, "vibrational_free_energy_meV_per_atom": {"50 K": 66, "100 K": 64, "200 K": 57, "298 K": 42, "600 K": -41, "1000 K": -206}, "vibrational_entropy_J_per_K_mol_atoms": {"50 K": 0.9, "100 K": 3.7, "200 K": 11.2, "298 K": 18.2, "600 K": 33.3, "1000 K": 45.5}, "isochoric_heat_capacity_J_per_K_mol_atoms": {"50 K": 2.0, "100 K": 6.9, "200 K": 15.1, "298 K": 19.3, "600 K": 23.3, "1000 K": 24.3}, "isochoric_specific_heat_at_298_K_J_per_g_K": 0.546, "mean_on_site_force_constant_N_per_m": {"Ca": 181, "Mg": 142, "Sn": 422, "O": 192}, "rms_displacement_along_one_axis_at_298_K_Å": {"Ca": 0.081, "Mg": 0.082, "Sn": 0.067, "O": 0.084}, "rms_displacement_along_one_axis_at_0_K_Å": {"Ca": 0.046, "Mg": 0.052, "Sn": 0.031, "O": 0.055}, "rms_displacement_by_axis_at_298_K_Å": {"Ca": {"a": 0.081, "b": 0.082, "c": 0.08}, "Mg": {"a": 0.081, "b": 0.082, "c": 0.082}, "Sn": {"a": 0.072, "b": 0.062, "c": 0.068}, "O": {"a": 0.087, "b": 0.081, "c": 0.085}}}, "structure": {"cell": {"a": 6.365, "b": 6.393, "c": 9.001}, "sites": [["Ca", "4e", 0, 0.25, 0.6356], ["Mg", "4c", 0.25, 0.25, 0.25], ["Sn", "4a", 0, 0, 0], ["O", "8h", 0, 0.0309, 0.2253], ["O", "8i", 0.2171, 0.25, 0.0088]], "relaxed_in": "r²SCAN", "starting_structure": "a calculated one from the Alexandria database"}, "ground_state": {"method": "r²SCAN", "program": "dft", "energy_above_hull_meV_per_atom": 68, "magnetic_order": "none"}, "notes_on_the_results": {"notes": ["For the interpolation, each force constant, apart from the dipoles' part, which is summed by Ewald's method, is shared among its pair's periodic images, with weights that fall as the seventh power of their distance, and the shares are then adjusted to meet Born and Huang's conditions of rotational invariance and zero stress. That leaves the modes at the superlattice's own wavevectors as they were calculated.", "The zone's boundary is listed only where a wave doubles the cell. The softest mode there has 59% of its kinetic energy on Sn, 25% on O and 12% on Ca.", "The spectrum has no gap wider than 6 cm⁻¹.", "The dispersion's lines are in the reciprocal axes of the conventional cell, and run from Γ up to the wave that doubles the primitive cell. A point with * is interpolated, which is least sure for the lowest branches, and can make a real mode imaginary, or an imaginary one real. At ζ = 0 the longitudinal modes have their shift for that direction."]}, "run_times": {"this_property": ["r²SCAN single point (14 atoms, 128 k-points): 13 s on 4 vCPUs (AMD EPYC).", "r²SCAN single point, 64 runs: from 9 s (14 atoms, 128 k-points) to 25 s (28 atoms, 64 k-points) on 16 vCPUs, summing to 17 min.", "r²SCAN DFPT permittivity and Born charges with their ground state (14 atoms, 48 k-points, further k-points of its own for the field's response): 10 s on 16 vCPUs (AMD EPYC).", "phonopy, phonon spectrum and thermal properties from given force constants (14 atoms): 4 s on 4 vCPUs (AMD EPYC).", "phonopy, phonon spectrum and thermal properties from given force constants (14 atoms): 32 s on 1 vCPU (Intel Xeon).", "phonopy, phonon density of states from given force constants (14 atoms): 12 s on 1 vCPU (Intel Xeon).", "phonopy, phonon dispersion from given force constants (14 atoms): 1 s on 1 vCPU (Intel Xeon).", "Together these used 4.6 vCPU-hours."]}}